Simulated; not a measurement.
{"formula": "Ac2RhCl", "space_group": "R-3m", "property": "orbital make-up of the electronic states", "method": {"name": "r²SCAN+rVV10, with Löwdin's projections of the states", "program": "our DFT code", "known_error": "In our tests on 61 crystals, our DFT code and VASP agreed within 0.05 eV on a centre and 1 point on a share nine times in ten, but another choice of orbitals often changes a share by 10 to 60% of itself, and typically moves a centre by 0.1 eV, or by 0.3 for an early metal's d and 0.7 for a metal's p."}, "notes": ["Our DFT code projects the states on free atoms' orbitals, made orthogonal by Löwdin's method, and our own script averages over energy, so counts and shares are approximate.", "A shell's centre is the mean energy of the middle 80% of its filled states, over all its element's atoms, and its marks are the means around their 10% and 90% points. Its count includes its share of the bonds, so a formally empty shell has one too.", "Energies are from the Fermi level, and states are counted down to −12 eV, or −17 for Ac 6d and Cl 3p. A shell may have gaps between its marks, so its centre is a mean and needn't be a level. Weight in a distant band can pull a mark far out, and the centre too.", "Densities of states are of both spins, and are converged to about 5%, except beside narrow peaks and in dips. Those at the Fermi level are averaged over about 0.1 eV, so beside a steep edge they take in its tail.", "The rest of the states lies in shells that aren't named, such as most elements' outer s, or in no orbital, as between the atoms. Most metals' empty p shells aren't projected on, so their neighbours' counts and shares take in part of that weight.", "The d shell of Ac is wide enough to take in part of the neighbours' states, so its weight in the filled states and at the Fermi level can be too high.", "The f shell of Ac is empty in the free atom, so its count is mixed in from other states, and its weight in the filled states and at the Fermi level depends much on the projection.", "The values leave out spin–orbit coupling."], "values": {"filled_shells": {"Ac 6d": {"electrons_per_atom": 1.9, "centre_eV": -2.41, "lower_mark_eV": -6.7, "upper_mark_eV": -0.5}, "Ac 5f": {"electrons_per_atom": 0.3, "centre_eV": -2.79, "lower_mark_eV": -6.2, "upper_mark_eV": -0.7}, "Rh 4d": {"electrons_per_atom": 8.3, "centre_eV": -2.71, "lower_mark_eV": -3.3, "upper_mark_eV": -2.4}, "Cl 3p": {"electrons_per_atom": 5.4, "centre_eV": -6.3, "lower_mark_eV": -6.6, "upper_mark_eV": -5.7}}, "states_at_the_fermi_level_per_eV_per_atom": 0.19, "mean_states_per_eV_per_atom_in_ranges_from_the_fermi_level": {"−1.5 to 0 eV": 0.32, "−0.3 to 0 eV": 0.17, "0 to 0.3 eV": 0.34, "0 to 1.5 eV": 0.78}, "shares_at_the_fermi_level_percent": {"Ac 6d": 66, "Ac 5f": 9, "Rh 4d": 5, "Cl 3p": 1, "the rest": 19}, "states_at_the_fermi_level_per_eV_per_atom_of_its_element": {"Ac 6d": 0.26, "Ac 5f": 0.035, "Rh 4d": 0.036, "Cl 3p": 0.01}}, "structure": {"cell": {"a": 4.272, "c": 23.72}, "sites": [["Ac", "6c", 0, 0, 0.2649], ["Rh", "3a", 0, 0, 0], ["Cl", "3b", 0, 0, 0.5]], "relaxed_in": "r²SCAN+rVV10", "starting_structure": "a calculated one from the Alexandria database"}, "ground_state": {"method": "r²SCAN+rVV10", "program": "our DFT code", "energy_above_hull_meV_per_atom": 0, "magnetic_order": "none"}, "notes_on_the_results": {"notes": ["Within 1.5 eV of the Fermi level the density of states, per eV and atom and averaged over about 0.1 eV, is highest (1.32) at +1.15 eV. Within 1.5 eV of the Fermi level it is lowest (0.14) at −0.10 eV."]}, "run_times": {"this_property": ["Our DFT code, r²SCAN+rVV10 single point with density of states (4 atoms, 10×10×10 k-mesh, 18×18×18 k-mesh for the density of states): 15 s on 16 vCPUs (AMD EPYC)."]}}